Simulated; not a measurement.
{"material": "amorphous Sm₀.₇Sr₀.₃O₁.₃₅ on 4H-SiC", "family": "amorphous insulators on GaN and silicon carbide", "design": {"channel": "4H-SiC", "host": "Sm", "guest": "Sr", "share": 0.3, "nitrogen": 0}, "what": "one periodic stack of amorphous Sm₀.₇Sr₀.₃O₁.₃₅ and 4H-SiC(0001), with two interfaces", "formula": "Sm26Sr11C120H24O62Si120", "method": "Quenched from the melt with the learned potential PET-MAD, and partly relaxed in r²SCAN (our DFT code) with the channel's inner planes held. The barriers use this stack's line-up, HSE06 edges for the channel, and dielectric-dependent PBE0 edges for the vibrating glass. The channel is two mirrored halves, whose backs are capped with hydrogen and face each other across a gap.", "check_against_measurements": {"summary": "Barriers for holes were compared with 18 photoemission values from three groups, mostly of simple oxides on GaN. A change of insulator within one group's values was 0.63 eV off, against 1.03 eV for predicting no change, but among the metal oxides alone it was hardly better than predicting no change. Barriers for electrons failed the same check (1.6 eV off, no better than no change), and oxynitrides, the interface's own dipole and the other properties are unchecked.", "properties": {"barrier for holes": {"bar": "missed, with an error in a change of 0.63 eV, where 0.5 was allowed and predicting no change gives 1.03", "least_change_taken_as_resolved": "0.65 eV"}}, "failed": {"barrier for electrons": "an error in a change of 1.63 eV, against a bar of 0.50 and 1.60 for predicting no change"}}, "known_limit": "Against 12 measured cases on GaN and SiC, ten of this method's conduction edges were within about 0.8 eV, as often high as low. MgO's was about 3 eV too low, and that of an oxide of Al and Ti 1.5 eV too high. So a change in the barrier for electrons between insulators was no better than predicting none. Where our DFT code holds a lanthanide's 4f shell in the core, it uses pslibrary's PAW files with an added f projector. That projector was set by agreement with VASP, so a repeat in VASP isn't wholly independent.", "caveats": ["The learned potential treated Sm as Y. DFT has Sm with its 4f shell in the core, so the edges leave out any 4f levels.", "By our own rule, a cell is partly crystallised if its cations' strongest Bragg peak is over half a perfect crystal's. Glassy ones have 0.15 to 0.4 of it, and some lie between.", "The hybrid's gaps of these glasses can miss those of real films by about 2 eV either way. Silica's is 9.9 eV against a measured 8.9 (Afanas'ev and Stesmans, 2000), and MgO's barriers on GaN are 2.3 eV for holes and 0.1 for electrons, against a measured 1.2 and 2.8 (Supardan and colleagues, 2019)."], "quench_ps": 13.8, "partly_crystallised": false, "strongest_bragg_peak_of_the_cations": 0.297, "barriers_ev": {"electrons": -0.436, "holes": 2.285}, "r2scan_gap_at_one_k_point_ev": 1.583, "largest_force_left_ev_angstrom": 0.262, "structure_from_learned_potential": {"lattice_angstrom": [[9.228, 5.328, 0.0], [-9.228, 5.328, 0.0], [0.0, 0.0, 47.966]], "sites_fractional": [["Si", 0.0024, 0.5029, 0.571], ["Si", 0.1642, 0.8347, 0.5715], ["Si", 0.9958, 0.9987, 0.5719], ["Si", 0.1649, 0.3315, 0.5703], ["Si", 0.3354, 0.6757, 0.5708], ["Si", 0.3385, 0.1689, 0.5719], ["Si", 0.5022, 0.5017, 0.5716], ["Si", 0.6672, 0.8336, 0.5716], ["Si", 0.5063, 0.0056, 0.5717], ["Si", 0.675, 0.3419, 0.5713], ["Si", 0.8349, 0.668, 0.5712], ["Si", 0.8336, 0.1686, 0.5716], ["C", 0.1679, 0.6704, 0.558], ["C", 0.3352, 0.0005, 0.5592], ["C", 0.168, 0.1654, 0.5587], ["C", 0.3339, 0.5036, 0.5593], ["C", 0.5033, 0.8376, 0.5582], ["C", 0.5024, 0.336, 0.5585], ["C", 0.6675, 0.6675, 0.5584], ["C", 0.832, 0.0009, 0.5583], ["C", 0.6692, 0.1709, 0.5582], ["C", 0.8388, 0.5056, 0.5573], ["C", 0.9997, 0.8352, 0.5582], ["C", 0.0003, 0.3345, 0.5581], ["Si", 0.1667, 0.6674, 0.5187], ["Si", 0.3336, 0.0001, 0.5192], ["Si", 0.1668, 0.166, 0.5191], ["Si", 0.3335, 0.5007, 0.5191], ["Si", 0.5008, 0.8343, 0.5188], ["Si", 0.5003, 0.3337, 0.5191], ["Si", 0.6668, 0.6667, 0.5189], ["Si", 0.8329, 0.0, 0.519], ["Si", 0.667, 0.1672, 0.519], ["Si", 0.8343, 0.501, 0.5186], ["Si", 0.9999, 0.8336, 0.5189], ["Si", 0.9995, 0.3333, 0.5188], ["C", 0.1667, 0.5, 0.5058], ["C", 0.3333, 0.8333, 0.5058], ["C", 0.1667, 1.0, 0.5058], ["C", 0.3333, 0.3333, 0.5058], ["C", 0.5, 0.6667, 0.5058], ["C", 0.5, 0.1667, 0.5058], ["C", 0.6667, 0.5, 0.5058], ["C", 0.8333, 0.8333, 0.5058], ["C", 0.6667, 1.0, 0.5058], ["C", 0.8333, 0.3333, 0.5058], ["C", 0.0, 0.6667, 0.5058], ["C", 0.0, 0.1667, 0.5058], ["Si", 0.1667, 0.5, 0.4663], ["Si", 0.3333, 0.8333, 0.4663], ["Si", 0.1667, 1.0, 0.4663], ["Si", 0.3333, 0.3333, 0.4663], ["Si", 0.5, 0.6667, 0.4663], ["Si", 0.5, 0.1667, 0.4663], ["Si", 0.6667, 0.5, 0.4663], ["Si", 0.8333, 0.8333, 0.4663], ["Si", 0.6667, 1.0, 0.4663], ["Si", 0.8333, 0.3333, 0.4663], ["Si", 0.0, 0.6667, 0.4663], ["Si", 0.0, 0.1667, 0.4663], ["C", 0.1667, 0.6667, 0.4532], ["C", 0.3333, 0.0, 0.4532], ["C", 0.1667, 0.1667, 0.4532], ["C", 0.3333, 0.5, 0.4532], ["C", 0.5, 0.8333, 0.4532], ["C", 0.5, 0.3333, 0.4532], ["C", 0.6667, 0.6667, 0.4532], ["C", 0.8333, 0.0, 0.4532], ["C", 0.6667, 0.1667, 0.4532], ["C", 0.8333, 0.5, 0.4532], ["C", 0.0, 0.8333, 0.4532], ["C", 0.0, 0.3333, 0.4532], ["Si", 0.1667, 0.6667, 0.4138], ["Si", 0.3333, 0.0, 0.4138], ["Si", 0.1667, 0.1667, 0.4138], ["Si", 0.3333, 0.5, 0.4138], ["Si", 0.5, 0.8333, 0.4138], ["Si", 0.5, 0.3333, 0.4138], ["Si", 0.6667, 0.6667, 0.4138], ["Si", 0.8333, 0.0, 0.4138], ["Si", 0.6667, 0.1667, 0.4138], ["Si", 0.8333, 0.5, 0.4138], ["Si", 0.0, 0.8333, 0.4138], ["Si", 0.0, 0.3333, 0.4138], ["C", 1.0, 0.5, 0.4008], ["C", 0.1667, 0.8333, 0.4008], ["C", 0.0, 0.0, 0.4008], ["C", 0.1667, 0.3333, 0.4008], ["C", 0.3333, 0.6667, 0.4008], ["C", 0.3333, 0.1667, 0.4008], ["C", 0.5, 0.5, 0.4008], ["C", 0.6667, 0.8333, 0.4008], ["C", 0.5, 1.0, 0.4008], ["C", 0.6667, 0.3333, 0.4008], ["C", 0.8333, 0.6667, 0.4008], ["C", 0.8333, 0.1667, 0.4008], ["Si", 1.0, 0.5, 0.3614], ["Si", 0.1667, 0.8333, 0.3614], ["Si", 0.0, 0.0, 0.3614], ["Si", 0.1667, 0.3333, 0.3614], ["Si", 0.3333, 0.6667, 0.3614], ["Si", 0.3333, 0.1667, 0.3614], ["Si", 0.5, 0.5, 0.3614], ["Si", 0.6667, 0.8333, 0.3614], ["Si", 0.5, 1.0, 0.3614], ["Si", 0.6667, 0.3333, 0.3614], ["Si", 0.8333, 0.6667, 0.3614], ["Si", 0.8333, 0.1667, 0.3614], ["C", 0.1667, 0.6667, 0.3482], ["C", 0.3333, 0.0, 0.3482], ["C", 0.1667, 0.1667, 0.3482], ["C", 0.3333, 0.5, 0.3482], ["C", 0.5, 0.8333, 0.3482], ["C", 0.5, 0.3333, 0.3482], ["C", 0.6667, 0.6667, 0.3482], ["C", 0.8333, 0.0, 0.3482], ["C", 0.6667, 0.1667, 0.3482], ["C", 0.8333, 0.5, 0.3482], ["C", 0.0, 0.8333, 0.3482], ["C", 0.0, 0.3333, 0.3482], ["H", 0.1667, 0.6667, 0.3259], ["H", 0.3333, 0.0, 0.3259], ["H", 0.1667, 0.1667, 0.3259], ["H", 0.3333, 0.5, 0.3259], ["H", 0.5, 0.8333, 0.3259], ["H", 0.5, 0.3333, 0.3259], ["H", 0.6667, 0.6667, 0.3259], ["H", 0.8333, 0.0, 0.3259], ["H", 0.6667, 0.1667, 0.3259], ["H", 0.8333, 0.5, 0.3259], ["H", 0.0, 0.8333, 0.3259], ["H", 0.0, 0.3333, 0.3259], ["Si", 0.0013, 0.5017, 0.0105], ["Si", 0.1672, 0.8358, 0.9992], ["Si", 0.9989, 0.0037, 0.9996], ["Si", 0.1662, 0.3339, 0.9975], ["Si", 0.3327, 0.6637, 0.9986], ["Si", 0.3295, 0.165, 0.9982], ["Si", 0.5058, 0.5093, 0.9995], ["Si", 0.6666, 0.8407, 0.9981], ["Si", 0.4988, 0.0043, 0.0003], ["Si", 0.6636, 0.3368, 0.9996], ["Si", 0.8367, 0.6736, 0.9995], ["Si", 0.8277, 0.1741, 0.998], ["C", 0.1689, 0.67, 0.0134], ["C", 0.3312, 0.0007, 0.0132], ["C", 0.1661, 0.1693, 0.0127], ["C", 0.3327, 0.5, 0.0124], ["C", 0.4974, 0.8342, 0.0123], ["C", 0.4977, 0.3357, 0.0123], ["C", 0.6717, 0.6749, 0.0131], ["C", 0.8322, 0.0075, 0.012], ["C", 0.6645, 0.171, 0.0133], ["C", 0.8334, 0.5034, 0.0133], ["C", 0.002, 0.8367, 0.013], ["C", 0.9995, 0.3331, 0.013], ["Si", 0.1686, 0.6686, 0.0534], ["Si", 0.3327, 0.0006, 0.0522], ["Si", 0.1673, 0.1675, 0.0518], ["Si", 0.3336, 0.4996, 0.0518], ["Si", 0.5, 0.8331, 0.0518], ["Si", 0.4987, 0.333, 0.0518], ["Si", 0.6678, 0.6689, 0.0521], ["Si", 0.8326, 0.0012, 0.0516], ["Si", 0.6659, 0.1668, 0.0523], ["Si", 0.832, 0.5005, 0.0534], ["Si", 0.0004, 0.8346, 0.0522], ["Si", 1.0, 0.3314, 0.0531], ["C", 0.1667, 0.5, 0.0655], ["C", 0.3333, 0.8333, 0.0655], ["C", 0.1667, 1.0, 0.0655], ["C", 0.3333, 0.3333, 0.0655], ["C", 0.5, 0.6667, 0.0655], ["C", 0.5, 0.1667, 0.0655], ["C", 0.6667, 0.5, 0.0655], ["C", 0.8333, 0.8333, 0.0655], ["C", 0.6667, 1.0, 0.0655], ["C", 0.8333, 0.3333, 0.0655], ["C", 0.0, 0.6667, 0.0655], ["C", 0.0, 0.1667, 0.0655], ["Si", 0.1667, 0.5, 0.105], ["Si", 0.3333, 0.8333, 0.105], ["Si", 0.1667, 1.0, 0.105], ["Si", 0.3333, 0.3333, 0.105], ["Si", 0.5, 0.6667, 0.105], ["Si", 0.5, 0.1667, 0.105], ["Si", 0.6667, 0.5, 0.105], ["Si", 0.8333, 0.8333, 0.105], ["Si", 0.6667, 1.0, 0.105], ["Si", 0.8333, 0.3333, 0.105], ["Si", 0.0, 0.6667, 0.105], ["Si", 0.0, 0.1667, 0.105], ["C", 0.1667, 0.6667, 0.1181], ["C", 0.3333, 0.0, 0.1181], ["C", 0.1667, 0.1667, 0.1181], ["C", 0.3333, 0.5, 0.1181], ["C", 0.5, 0.8333, 0.1181], ["C", 0.5, 0.3333, 0.1181], ["C", 0.6667, 0.6667, 0.1181], ["C", 0.8333, 0.0, 0.1181], ["C", 0.6667, 0.1667, 0.1181], ["C", 0.8333, 0.5, 0.1181], ["C", 0.0, 0.8333, 0.1181], ["C", 0.0, 0.3333, 0.1181], ["Si", 0.1667, 0.6667, 0.1575], ["Si", 0.3333, 0.0, 0.1575], ["Si", 0.1667, 0.1667, 0.1575], ["Si", 0.3333, 0.5, 0.1575], ["Si", 0.5, 0.8333, 0.1575], ["Si", 0.5, 0.3333, 0.1575], ["Si", 0.6667, 0.6667, 0.1575], ["Si", 0.8333, 0.0, 0.1575], ["Si", 0.6667, 0.1667, 0.1575], ["Si", 0.8333, 0.5, 0.1575], ["Si", 0.0, 0.8333, 0.1575], ["Si", 0.0, 0.3333, 0.1575], ["C", 1.0, 0.5, 0.1705], ["C", 0.1667, 0.8333, 0.1705], ["C", 0.0, 0.0, 0.1705], ["C", 0.1667, 0.3333, 0.1705], ["C", 0.3333, 0.6667, 0.1705], ["C", 0.3333, 0.1667, 0.1705], ["C", 0.5, 0.5, 0.1705], ["C", 0.6667, 0.8333, 0.1705], ["C", 0.5, 1.0, 0.1705], ["C", 0.6667, 0.3333, 0.1705], ["C", 0.8333, 0.6667, 0.1705], ["C", 0.8333, 0.1667, 0.1705], ["Si", 1.0, 0.5, 0.21], ["Si", 0.1667, 0.8333, 0.21], ["Si", 0.0, 0.0, 0.21], ["Si", 0.1667, 0.3333, 0.21], ["Si", 0.3333, 0.6667, 0.21], ["Si", 0.3333, 0.1667, 0.21], ["Si", 0.5, 0.5, 0.21], ["Si", 0.6667, 0.8333, 0.21], ["Si", 0.5, 1.0, 0.21], ["Si", 0.6667, 0.3333, 0.21], ["Si", 0.8333, 0.6667, 0.21], ["Si", 0.8333, 0.1667, 0.21], ["C", 0.1667, 0.6667, 0.2231], ["C", 0.3333, 0.0, 0.2231], ["C", 0.1667, 0.1667, 0.2231], ["C", 0.3333, 0.5, 0.2231], ["C", 0.5, 0.8333, 0.2231], ["C", 0.5, 0.3333, 0.2231], ["C", 0.6667, 0.6667, 0.2231], ["C", 0.8333, 0.0, 0.2231], ["C", 0.6667, 0.1667, 0.2231], ["C", 0.8333, 0.5, 0.2231], ["C", 0.0, 0.8333, 0.2231], ["C", 0.0, 0.3333, 0.2231], ["H", 0.1667, 0.6667, 0.2454], ["H", 0.3333, 0.0, 0.2454], ["H", 0.1667, 0.1667, 0.2454], ["H", 0.3333, 0.5, 0.2454], ["H", 0.5, 0.8333, 0.2454], ["H", 0.5, 0.3333, 0.2454], ["H", 0.6667, 0.6667, 0.2454], ["H", 0.8333, 0.0, 0.2454], ["H", 0.6667, 0.1667, 0.2454], ["H", 0.8333, 0.5, 0.2454], ["H", 0.0, 0.8333, 0.2454], ["H", 0.0, 0.3333, 0.2454], ["O", 0.8361, 0.6706, 0.6055], ["Sm", 0.7031, 0.7045, 0.9382], ["O", 0.3385, 0.6933, 0.6054], ["O", 0.5379, 0.9849, 0.9093], ["Sr", 0.9382, 0.5151, 0.9477], ["O", 0.5379, 0.3574, 0.8432], ["O", 0.9305, 0.2178, 0.7356], ["O", 0.8361, 0.9798, 0.8402], ["O", 0.3153, 0.6554, 0.9651], ["O", 0.0528, 0.4364, 0.7786], ["O", 0.996, 0.9966, 0.9661], ["O", 0.4892, 0.2266, 0.9007], ["Sm", 0.5324, 0.2038, 0.8118], ["O", 0.1658, 0.364, 0.8383], ["O", 0.2568, 0.2152, 0.7253], ["O", 0.1506, 0.3277, 0.9641], ["O", 0.8812, 0.1216, 0.6691], ["Sr", 0.9868, 0.3358, 0.6395], ["Sm", 0.8065, 0.2193, 0.701], ["Sm", 0.7039, 0.0008, 0.6362], ["O", 0.2045, 0.3237, 0.6578], ["Sm", 0.3253, 0.5107, 0.6284], ["O", 0.5766, 0.8511, 0.7368], ["Sm", 0.9844, 0.648, 0.6345], ["Sr", 0.1385, 0.6418, 0.7152], ["O", 0.1594, 0.995, 0.6644], ["Sm", 0.7473, 0.4893, 0.6944], ["Sr", 0.5587, 0.2373, 0.6383], ["Sr", 0.3074, 0.2909, 0.8698], ["Sm", 0.6771, 0.4492, 0.8829], ["Sm", 0.1565, 0.3275, 0.7528], ["O", 0.6753, 0.7697, 0.7906], ["Sm", 0.4821, 0.9797, 0.7568], ["O", 0.1622, 0.3236, 0.6045], ["O", 0.7184, 0.845, 0.6644], ["O", 0.0732, 0.1185, 0.7778], ["O", 0.4059, 0.7655, 0.793], ["O", 0.0106, 0.5095, 0.605], ["O", 0.6657, 0.8482, 0.9643], ["O", 0.8813, 0.4582, 0.7239], ["Sr", 0.3881, 0.0881, 0.6969], ["O", 0.3287, 0.4608, 0.7835], ["O", 0.5139, 0.9905, 0.6628], ["Sm", 0.4125, 0.0225, 0.8801], ["O", 0.4999, 0.015, 0.9664], ["O", 0.3192, 0.1498, 0.9645], ["Sm", 0.0465, 0.1436, 0.8226], ["O", 0.5228, 0.3483, 0.6832], ["Sm", 0.1632, 0.1336, 0.6307], ["Sm", 0.4858, 0.664, 0.7645], ["O", 0.2341, 0.8746, 0.9076], ["O", 0.8011, 0.3821, 0.9104], ["O", 0.8993, 0.8695, 0.9128], ["Sr", 0.7023, 0.5814, 0.8155], ["O", 0.6776, 0.3553, 0.9662], ["Sr", 0.4999, 0.7819, 0.6913], ["O", 0.5155, 0.0082, 0.6062], ["O", 0.9855, 0.9946, 0.6057], ["Sm", 0.219, 0.5348, 0.8091], ["O", 0.2785, 0.8926, 0.7306], ["O", 0.8321, 0.1661, 0.6056], ["O", 0.6958, 0.3632, 0.6041], ["O", 0.3081, 0.534, 0.723], ["O", 0.9691, 0.9043, 0.7263], ["O", 0.1813, 0.6727, 0.66], ["Sm", 0.6297, 0.1947, 0.9337], ["O", 0.3462, 0.1684, 0.6064], ["O", 0.8531, 0.6823, 0.6674], ["O", 0.8114, 0.3765, 0.6664], ["Sm", 0.3296, 0.8577, 0.6334], ["O", 0.1706, 0.8236, 0.9652], ["Sr", 0.8258, 0.9697, 0.7564], ["Sm", 0.6287, 0.9278, 0.8184], ["O", 0.3754, 0.0848, 0.7787], ["O", 0.1539, 0.8274, 0.6062], ["Sm", 0.133, 0.9736, 0.9343], ["Sm", 0.6777, 0.6723, 0.6361], ["Sr", 0.9477, 0.132, 0.9326], ["O", 0.1423, 0.0532, 0.8479], ["O", 0.5747, 0.5425, 0.9063], ["Sm", 0.9415, 0.9262, 0.6835], ["O", 0.5192, 0.0297, 0.8397], ["O", 0.8241, 0.2019, 0.9646], ["O", 0.7066, 0.3896, 0.7904], ["O", 0.6843, 0.0931, 0.7862], ["Sm", 0.8246, 0.3248, 0.7644], ["Sm", 0.182, 0.0249, 0.7523], ["Sm", 0.9353, 0.8792, 0.8686], ["O", 0.663, 0.8267, 0.6061], ["Sm", 0.3463, 0.3933, 0.6929], ["O", 0.5014, 0.5081, 0.6062], ["Sm", 0.3672, 0.8379, 0.9391], ["Sr", 0.365, 0.355, 0.9362], ["O", 0.5247, 0.5335, 0.9665], ["O", 0.6156, 0.1561, 0.7263], ["O", 0.4719, 0.5821, 0.6629], ["O", 0.8462, 0.6668, 0.9656], ["O", 0.8277, 0.6556, 0.858], ["O", 0.1637, 0.1611, 0.9098]]}, "structure_after_r2scan": {"lattice_angstrom": [[9.228, 5.328, 0.0], [-9.228, 5.328, 0.0], [0.0, 0.0, 47.966]], "sites_fractional": [["Si", 0.0044, 0.5002, 0.5704], ["Si", 0.1643, 0.8333, 0.5711], ["Si", 0.9926, 0.9954, 0.5717], ["Si", 0.1665, 0.3317, 0.5709], ["Si", 0.3354, 0.6754, 0.5711], ["Si", 0.3402, 0.1683, 0.571], ["Si", 0.5001, 0.5001, 0.572], ["Si", 0.6659, 0.8312, 0.5708], ["Si", 0.5057, 0.0047, 0.5718], ["Si", 0.6754, 0.3408, 0.572], ["Si", 0.8358, 0.6661, 0.5705], ["Si", 0.8345, 0.1686, 0.5708], ["C", 0.1681, 0.6695, 0.5578], ["C", 0.3353, 0.9994, 0.5588], ["C", 0.1674, 0.1639, 0.5592], ["C", 0.3338, 0.5031, 0.5593], ["C", 0.5031, 0.8371, 0.5581], ["C", 0.5038, 0.3363, 0.5586], ["C", 0.6672, 0.6653, 0.5584], ["C", 0.831, 0.9996, 0.558], ["C", 0.6689, 0.1705, 0.5584], ["C", 0.8389, 0.5028, 0.5575], ["C", 0.9997, 0.8342, 0.558], ["C", 0.0019, 0.3327, 0.5577], ["Si", 0.1668, 0.6672, 0.5187], ["Si", 0.3337, 0.9996, 0.5191], ["Si", 0.1665, 0.1656, 0.5193], ["Si", 0.3334, 0.5007, 0.5193], ["Si", 0.5006, 0.8343, 0.5188], ["Si", 0.5009, 0.3341, 0.5191], ["Si", 0.6666, 0.666, 0.5189], ["Si", 0.8327, 0.9998, 0.5188], ["Si", 0.6668, 0.1672, 0.5191], ["Si", 0.8343, 0.5004, 0.5187], ["Si", 1.0, 0.8334, 0.5188], ["Si", 0.0001, 0.3331, 0.5186], ["C", 0.1667, 0.5, 0.5058], ["C", 0.3333, 0.8333, 0.5058], ["C", 0.1667, 1.0, 0.5058], ["C", 0.3333, 0.3333, 0.5058], ["C", 0.5, 0.6667, 0.5058], ["C", 0.5, 0.1667, 0.5058], ["C", 0.6667, 0.5, 0.5058], ["C", 0.8333, 0.8333, 0.5058], ["C", 0.6667, 1.0, 0.5058], ["C", 0.8333, 0.3333, 0.5058], ["C", 0.0, 0.6667, 0.5058], ["C", 0.0, 0.1667, 0.5058], ["Si", 0.1667, 0.5, 0.4663], ["Si", 0.3333, 0.8333, 0.4663], ["Si", 0.1667, 1.0, 0.4663], ["Si", 0.3333, 0.3333, 0.4663], ["Si", 0.5, 0.6667, 0.4663], ["Si", 0.5, 0.1667, 0.4663], ["Si", 0.6667, 0.5, 0.4663], ["Si", 0.8333, 0.8333, 0.4663], ["Si", 0.6667, 1.0, 0.4663], ["Si", 0.8333, 0.3333, 0.4663], ["Si", 0.0, 0.6667, 0.4663], ["Si", 0.0, 0.1667, 0.4663], ["C", 0.1667, 0.6667, 0.4532], ["C", 0.3333, 0.0, 0.4532], ["C", 0.1667, 0.1667, 0.4532], ["C", 0.3333, 0.5, 0.4532], ["C", 0.5, 0.8333, 0.4532], ["C", 0.5, 0.3333, 0.4532], ["C", 0.6667, 0.6667, 0.4532], ["C", 0.8333, 0.0, 0.4532], ["C", 0.6667, 0.1667, 0.4532], ["C", 0.8333, 0.5, 0.4532], ["C", 0.0, 0.8333, 0.4532], ["C", 0.0, 0.3333, 0.4532], ["Si", 0.1667, 0.6667, 0.4138], ["Si", 0.3333, 0.0, 0.4138], ["Si", 0.1667, 0.1667, 0.4138], ["Si", 0.3333, 0.5, 0.4138], ["Si", 0.5, 0.8333, 0.4138], ["Si", 0.5, 0.3333, 0.4138], ["Si", 0.6667, 0.6667, 0.4138], ["Si", 0.8333, 0.0, 0.4138], ["Si", 0.6667, 0.1667, 0.4138], ["Si", 0.8333, 0.5, 0.4138], ["Si", 0.0, 0.8333, 0.4138], ["Si", 0.0, 0.3333, 0.4138], ["C", 1.0, 0.5, 0.4008], ["C", 0.1667, 0.8333, 0.4008], ["C", 0.0, 0.0, 0.4008], ["C", 0.1667, 0.3333, 0.4008], ["C", 0.3333, 0.6667, 0.4008], ["C", 0.3333, 0.1667, 0.4008], ["C", 0.5, 0.5, 0.4008], ["C", 0.6667, 0.8333, 0.4008], ["C", 0.5, 1.0, 0.4008], ["C", 0.6667, 0.3333, 0.4008], ["C", 0.8333, 0.6667, 0.4008], ["C", 0.8333, 0.1667, 0.4008], ["Si", 1.0, 0.5, 0.3614], ["Si", 0.1667, 0.8333, 0.3614], ["Si", 0.0, 0.0, 0.3614], ["Si", 0.1667, 0.3333, 0.3614], ["Si", 0.3333, 0.6667, 0.3614], ["Si", 0.3333, 0.1667, 0.3614], ["Si", 0.5, 0.5, 0.3614], ["Si", 0.6667, 0.8333, 0.3614], ["Si", 0.5, 1.0, 0.3614], ["Si", 0.6667, 0.3333, 0.3614], ["Si", 0.8333, 0.6667, 0.3614], ["Si", 0.8333, 0.1667, 0.3614], ["C", 0.1667, 0.6667, 0.3482], ["C", 0.3333, 0.0, 0.3482], ["C", 0.1667, 0.1667, 0.3482], ["C", 0.3333, 0.5, 0.3482], ["C", 0.5, 0.8333, 0.3482], ["C", 0.5, 0.3333, 0.3482], ["C", 0.6667, 0.6667, 0.3482], ["C", 0.8333, 0.0, 0.3482], ["C", 0.6667, 0.1667, 0.3482], ["C", 0.8333, 0.5, 0.3482], ["C", 0.0, 0.8333, 0.3482], ["C", 0.0, 0.3333, 0.3482], ["H", 0.1667, 0.6667, 0.3259], ["H", 0.3333, 0.0, 0.3259], ["H", 0.1667, 0.1667, 0.3259], ["H", 0.3333, 0.5, 0.3259], ["H", 0.5, 0.8333, 0.3259], ["H", 0.5, 0.3333, 0.3259], ["H", 0.6667, 0.6667, 0.3259], ["H", 0.8333, 0.0, 0.3259], ["H", 0.6667, 0.1667, 0.3259], ["H", 0.8333, 0.5, 0.3259], ["H", 0.0, 0.8333, 0.3259], ["H", 0.0, 0.3333, 0.3259], ["Si", 0.0003, 0.4988, 0.0107], ["Si", 0.1647, 0.8315, 1.0], ["Si", 0.9948, 0.0032, 0.9992], ["Si", 0.1713, 0.334, 0.9982], ["Si", 0.33, 0.6596, 0.9996], ["Si", 0.3251, 0.1581, 0.9996], ["Si", 0.5038, 0.507, 0.9995], ["Si", 0.6626, 0.8375, 0.9987], ["Si", 0.4954, 0.9982, 0.0004], ["Si", 0.6597, 0.3306, 0.9989], ["Si", 0.8343, 0.6719, 0.9995], ["Si", 0.8293, 0.1696, 0.9989], ["C", 0.1665, 0.6668, 0.0141], ["C", 0.3299, 0.9962, 0.0137], ["C", 0.1636, 0.1661, 0.013], ["C", 0.3337, 0.4987, 0.0132], ["C", 0.4947, 0.8307, 0.0128], ["C", 0.4956, 0.3323, 0.0119], ["C", 0.6696, 0.6721, 0.013], ["C", 0.8295, 0.0034, 0.0126], ["C", 0.6633, 0.1669, 0.0128], ["C", 0.831, 0.4998, 0.0125], ["C", 0.0, 0.8361, 0.0125], ["C", 0.0008, 0.3317, 0.013], ["Si", 0.1682, 0.6681, 0.0537], ["Si", 0.3324, 0.9995, 0.0525], ["Si", 0.1666, 0.1668, 0.052], ["Si", 0.334, 0.4994, 0.0521], ["Si", 0.4994, 0.8325, 0.052], ["Si", 0.4983, 0.3323, 0.0516], ["Si", 0.6675, 0.6687, 0.0521], ["Si", 0.832, 0.0003, 0.0519], ["Si", 0.6652, 0.1658, 0.0521], ["Si", 0.8315, 0.4999, 0.0533], ["Si", 0.0001, 0.8349, 0.052], ["Si", 0.0005, 0.3315, 0.0532], ["C", 0.1667, 0.5, 0.0655], ["C", 0.3333, 0.8333, 0.0655], ["C", 0.1667, 1.0, 0.0655], ["C", 0.3333, 0.3333, 0.0655], ["C", 0.5, 0.6667, 0.0655], ["C", 0.5, 0.1667, 0.0655], ["C", 0.6667, 0.5, 0.0655], ["C", 0.8333, 0.8333, 0.0655], ["C", 0.6667, 1.0, 0.0655], ["C", 0.8333, 0.3333, 0.0655], ["C", 0.0, 0.6667, 0.0655], ["C", 0.0, 0.1667, 0.0655], ["Si", 0.1667, 0.5, 0.105], ["Si", 0.3333, 0.8333, 0.105], ["Si", 0.1667, 1.0, 0.105], ["Si", 0.3333, 0.3333, 0.105], ["Si", 0.5, 0.6667, 0.105], ["Si", 0.5, 0.1667, 0.105], ["Si", 0.6667, 0.5, 0.105], ["Si", 0.8333, 0.8333, 0.105], ["Si", 0.6667, 1.0, 0.105], ["Si", 0.8333, 0.3333, 0.105], ["Si", 0.0, 0.6667, 0.105], ["Si", 0.0, 0.1667, 0.105], ["C", 0.1667, 0.6667, 0.1181], ["C", 0.3333, 0.0, 0.1181], ["C", 0.1667, 0.1667, 0.1181], ["C", 0.3333, 0.5, 0.1181], ["C", 0.5, 0.8333, 0.1181], ["C", 0.5, 0.3333, 0.1181], ["C", 0.6667, 0.6667, 0.1181], ["C", 0.8333, 0.0, 0.1181], ["C", 0.6667, 0.1667, 0.1181], ["C", 0.8333, 0.5, 0.1181], ["C", 0.0, 0.8333, 0.1181], ["C", 0.0, 0.3333, 0.1181], ["Si", 0.1667, 0.6667, 0.1575], ["Si", 0.3333, 0.0, 0.1575], ["Si", 0.1667, 0.1667, 0.1575], ["Si", 0.3333, 0.5, 0.1575], ["Si", 0.5, 0.8333, 0.1575], ["Si", 0.5, 0.3333, 0.1575], ["Si", 0.6667, 0.6667, 0.1575], ["Si", 0.8333, 0.0, 0.1575], ["Si", 0.6667, 0.1667, 0.1575], ["Si", 0.8333, 0.5, 0.1575], ["Si", 0.0, 0.8333, 0.1575], ["Si", 0.0, 0.3333, 0.1575], ["C", 1.0, 0.5, 0.1705], ["C", 0.1667, 0.8333, 0.1705], ["C", 0.0, 0.0, 0.1705], ["C", 0.1667, 0.3333, 0.1705], ["C", 0.3333, 0.6667, 0.1705], ["C", 0.3333, 0.1667, 0.1705], ["C", 0.5, 0.5, 0.1705], ["C", 0.6667, 0.8333, 0.1705], ["C", 0.5, 1.0, 0.1705], ["C", 0.6667, 0.3333, 0.1705], ["C", 0.8333, 0.6667, 0.1705], ["C", 0.8333, 0.1667, 0.1705], ["Si", 1.0, 0.5, 0.21], ["Si", 0.1667, 0.8333, 0.21], ["Si", 0.0, 0.0, 0.21], ["Si", 0.1667, 0.3333, 0.21], ["Si", 0.3333, 0.6667, 0.21], ["Si", 0.3333, 0.1667, 0.21], ["Si", 0.5, 0.5, 0.21], ["Si", 0.6667, 0.8333, 0.21], ["Si", 0.5, 1.0, 0.21], ["Si", 0.6667, 0.3333, 0.21], ["Si", 0.8333, 0.6667, 0.21], ["Si", 0.8333, 0.1667, 0.21], ["C", 0.1667, 0.6667, 0.2231], ["C", 0.3333, 0.0, 0.2231], ["C", 0.1667, 0.1667, 0.2231], ["C", 0.3333, 0.5, 0.2231], ["C", 0.5, 0.8333, 0.2231], ["C", 0.5, 0.3333, 0.2231], ["C", 0.6667, 0.6667, 0.2231], ["C", 0.8333, 0.0, 0.2231], ["C", 0.6667, 0.1667, 0.2231], ["C", 0.8333, 0.5, 0.2231], ["C", 0.0, 0.8333, 0.2231], ["C", 0.0, 0.3333, 0.2231], ["H", 0.1667, 0.6667, 0.2454], ["H", 0.3333, 0.0, 0.2454], ["H", 0.1667, 0.1667, 0.2454], ["H", 0.3333, 0.5, 0.2454], ["H", 0.5, 0.8333, 0.2454], ["H", 0.5, 0.3333, 0.2454], ["H", 0.6667, 0.6667, 0.2454], ["H", 0.8333, 0.0, 0.2454], ["H", 0.6667, 0.1667, 0.2454], ["H", 0.8333, 0.5, 0.2454], ["H", 0.0, 0.8333, 0.2454], ["H", 0.0, 0.3333, 0.2454], ["O", 0.84, 0.6655, 0.6048], ["Sm", 0.6992, 0.709, 0.9369], ["O", 0.3394, 0.6975, 0.6052], ["O", 0.5264, 0.9564, 0.9075], ["Sr", 0.9329, 0.5107, 0.9502], ["O", 0.5494, 0.3518, 0.8459], ["O", 0.8929, 0.1544, 0.732], ["O", 0.8785, 0.9615, 0.8406], ["O", 0.3057, 0.6436, 0.9663], ["O", 0.0046, 0.3615, 0.7822], ["O", 0.9831, 0.0036, 0.9655], ["O", 0.512, 0.2217, 0.9032], ["Sm", 0.4645, 0.1599, 0.8148], ["O", 0.1617, 0.3456, 0.8442], ["O", 0.2134, 0.1431, 0.7222], ["O", 0.1713, 0.3331, 0.9647], ["O", 0.8816, 0.1209, 0.6681], ["Sr", 0.9891, 0.3277, 0.6389], ["Sm", 0.7724, 0.1979, 0.6989], ["Sm", 0.7009, 0.9996, 0.6346], ["O", 0.2006, 0.3047, 0.6598], ["Sm", 0.3197, 0.5177, 0.6321], ["O", 0.5441, 0.7779, 0.7392], ["Sm", 0.9811, 0.6345, 0.6341], ["Sr", 0.1281, 0.5847, 0.7106], ["O", 0.2217, 0.9931, 0.6604], ["Sm", 0.7691, 0.5204, 0.6984], ["Sr", 0.5474, 0.2405, 0.6389], ["Sr", 0.3373, 0.3201, 0.8726], ["Sm", 0.7035, 0.4396, 0.8839], ["Sm", 0.1149, 0.2681, 0.7523], ["O", 0.6558, 0.7213, 0.7959], ["Sm", 0.4455, 0.9071, 0.7614], ["O", 0.1667, 0.3245, 0.6052], ["O", 0.7092, 0.8406, 0.6665], ["O", 0.0415, 0.0558, 0.7765], ["O", 0.3719, 0.7053, 0.7933], ["O", 0.0175, 0.5009, 0.6043], ["O", 0.6547, 0.8451, 0.9651], ["O", 0.8633, 0.4212, 0.7258], ["Sr", 0.3918, 0.0639, 0.7013], ["O", 0.2774, 0.3868, 0.7887], ["O", 0.5415, 0.0184, 0.6663], ["Sm", 0.4036, 0.0186, 0.8789], ["O", 0.4904, 0.9997, 0.9663], ["O", 0.3071, 0.1297, 0.9663], ["Sm", 0.0845, 0.1342, 0.8217], ["O", 0.5482, 0.3333, 0.69], ["Sm", 0.1646, 0.1209, 0.6297], ["Sm", 0.4603, 0.5939, 0.7689], ["O", 0.2061, 0.8573, 0.9029], ["O", 0.8331, 0.3662, 0.9116], ["O", 0.9046, 0.8451, 0.9104], ["Sr", 0.7185, 0.549, 0.8158], ["O", 0.6687, 0.3414, 0.965], ["Sr", 0.4893, 0.7647, 0.692], ["O", 0.515, 0.0104, 0.6065], ["O", 0.9736, 0.9855, 0.6057], ["Sm", 0.1757, 0.4937, 0.8119], ["O", 0.2581, 0.8315, 0.7286], ["O", 0.8368, 0.17, 0.6048], ["O", 0.6959, 0.3606, 0.6052], ["O", 0.2798, 0.4749, 0.7263], ["O", 0.9116, 0.822, 0.7248], ["O", 0.2326, 0.6582, 0.6616], ["Sm", 0.6491, 0.1671, 0.9338], ["O", 0.3534, 0.1692, 0.6054], ["O", 0.8701, 0.7057, 0.6662], ["O", 0.8588, 0.4264, 0.6673], ["Sm", 0.3287, 0.8726, 0.6361], ["O", 0.1636, 0.8112, 0.9659], ["Sr", 0.7905, 0.9161, 0.7572], ["Sm", 0.6478, 0.9029, 0.8237], ["O", 0.3252, 0.0148, 0.7793], ["O", 0.1534, 0.8278, 0.6058], ["Sm", 0.1215, 0.9619, 0.9361], ["Sm", 0.6795, 0.6685, 0.6355], ["Sr", 0.9997, 0.1916, 0.9318], ["O", 0.2257, 0.072, 0.8453], ["O", 0.5793, 0.5291, 0.9042], ["Sm", 0.9327, 0.9313, 0.685], ["O", 0.5123, 0.0056, 0.8385], ["O", 0.8357, 0.1973, 0.9652], ["O", 0.6474, 0.3323, 0.7893], ["O", 0.6762, 0.0296, 0.7865], ["Sm", 0.775, 0.2597, 0.7652], ["Sm", 0.1385, 0.9497, 0.75], ["Sm", 0.9913, 0.8598, 0.8693], ["O", 0.659, 0.8198, 0.6053], ["Sm", 0.3463, 0.361, 0.6948], ["O", 0.4956, 0.5037, 0.6067], ["Sm", 0.3508, 0.818, 0.9381], ["Sr", 0.4057, 0.3325, 0.9378], ["O", 0.5227, 0.531, 0.9664], ["O", 0.5941, 0.099, 0.7315], ["O", 0.4802, 0.5595, 0.6666], ["O", 0.843, 0.6669, 0.9654], ["O", 0.8686, 0.6341, 0.8559], ["O", 0.1861, 0.1617, 0.9093]]}, "definitions": "The barrier for holes is the channel's valence edge less the insulator's, and that for electrons is the insulator's conduction edge less the channel's. By our own rule, the glass's valence edge passes over one filled level for every 20 anions, which in oxides usually puts it 0.2 to 0.7 eV under the highest, and with nitrogen can put it further. Its conduction edge passes over up to as many empty levels that are spread over fewer than ten atoms.", "run_times": ["r²SCAN and HSE06 on the channel's crystal in our DFT code (8 atoms): 8 s on 16 vCPUs (Intel Xeon).", "melt, quench and vibrations of the glass with PET-MAD, 6 runs (94 atoms): 1,532 to 1,611 s each on 4 vCPUs (AMD EPYC).", "r²SCAN relaxation of the glass in our DFT code, 6 runs (94 atoms): 260 to 759 s each on 16 vCPUs (Intel Xeon).", "levels of the glass in our DFT code, once with HSE06 and twice with dielectric-dependent PBE0, 6 runs (94 atoms): 400 to 772 s each on 16 vCPUs (Intel Xeon).", "melt and quench of the insulator on the channel with PET-MAD, 10 runs (267 atoms): 1,070 to 1,434 s each on 16 vCPUs (AMD EPYC).", "r²SCAN relaxation of the stack in our DFT code, 10 runs (363 atoms): 288 to 901 s each on 16 vCPUs (Intel Xeon)."]}